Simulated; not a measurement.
{"formula": "KAg2F3", "space_group": "Cmc2_1", "property": "orbital make-up of the electronic states", "method": {"name": "r²SCAN, with Löwdin's projections of the states", "program": "our DFT code", "known_error": "In our tests on 61 crystals, our DFT code and VASP agreed within 0.05 eV on a centre and 1 point on a share nine times in ten, but another choice of orbitals often changes a share by 10 to 60% of itself, and typically moves a centre by 0.1 eV, or by 0.3 for an early metal's d and 0.7 for a metal's p."}, "notes": ["Our DFT code projects the states on free atoms' orbitals, made orthogonal by Löwdin's method, and our own script averages over energy, so counts and shares are approximate.", "A shell's centre is the mean energy of the middle 80% of its filled states, over all its element's atoms, and its marks are the means around their 10% and 90% points. Its count includes its share of the bonds, so a formally empty shell has one too.", "What a shell has below the lowest energy that is counted, as in the 2s bands of N, O and F, is left out, so its count can be short.", "Energies are from the valence-band top, and states are counted down to −12 eV, or −17 for K 3p. A shell may have gaps between its marks, so its centre is a mean and needn't be a level. Weight in a distant band can pull a mark far out, and the centre too.", "The shares of the highest filled and the lowest empty state are means over any states that are degenerate with them. Those within 0.3 eV can differ, since a flatter band nearby can outweigh that state.", "The remaining notes are on the crystal's structure and ground state.", "r²SCAN puts Cu's and Ag's filled d levels too high, so such a compound's gap is typically 1 to 2 eV too narrow, and can close."], "caution": "Some of these results are doubtful; see the notes after them.", "structure": {"cell": {"a": 12.104, "b": 5.411, "c": 5.786}, "sites": [["K", "4a", 0, 0.1655, 0], ["Ag", "8b", 0.1868, 0.3711, 0.4984], ["F", "4a", 0, 0.3467, 0.4963], ["F", "8b", 0.1685, 0.0011, 0.749]], "relaxed_in": "r²SCAN", "starting_structure": "a calculated one from the Alexandria database"}, "values": {"filled_shells": {"K 3p": {"electrons_per_atom": 6.0, "centre_eV": -11.75, "lower_mark_eV": -11.9, "upper_mark_eV": -11.6}, "Ag 4d": {"electrons_per_atom": 9.9, "centre_eV": -1.58, "lower_mark_eV": -3.8, "upper_mark_eV": -0.6}, "F 2p": {"electrons_per_atom": 5.7, "centre_eV": -3.39, "lower_mark_eV": -4.5, "upper_mark_eV": -1.0}}, "shares_within_0.3_eV_of_the_valence_band_top_percent": {"Ag 4d": 69, "F 2p": 29, "the rest": 2}, "shares_within_0.3_eV_of_the_conduction_band_bottom_percent": {"F 2p": 8, "Ag 4d": 8, "the rest": 83}, "shares_of_the_highest_filled_state_percent": {"Ag 4d": 69, "F 2p": 30, "the rest": 1}, "shares_of_the_lowest_empty_state_percent": {"Ag 4d": 9, "F 2p": 6, "the rest": 85}}, "ground_state": {"method": "r²SCAN", "program": "our DFT code", "energy_above_hull_meV_per_atom": 42, "magnetic_order": "none"}, "notes_on_the_results": {"notes": ["The highest energy at which K 3p holds most of the states is −11.54 eV, and the next band begins 6.50 eV above that.", "The rest of the states lies in shells that aren't named, such as most elements' outer s, or in no orbital, as between the atoms. At the conduction-band bottom it is so large that the named shells are a poor description. Most metals' empty p shells aren't projected on, so their neighbours' counts and shares take in part of that weight.", "The remaining notes are on the crystal's structure and ground state.", "The crystal's relaxation moved far from the starting structure.", "The crystal's structure is within 0.1 Å of space group Cmcm."]}, "run_times": {"this_property": ["Our DFT code, r²SCAN single point with density of states (12 atoms, 5×5×5 k-mesh, 1,210-point k-mesh for the density of states): 46 s on 16 vCPUs (Intel Xeon)."]}}